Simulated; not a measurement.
{"formula": "Ga7Te10", "space_group": "R32", "property": "surface energy and band edges", "of": {"face": "(1 1 -2 0)", "terminations": ["Te, with 2 Te at 0.65 Å beneath it as cut", "2 Te, with 2 Ga at 0.45 Å and Te at 0.71 Å beneath it as cut"]}, "method": {"name": "r²SCAN+rVV10 on a slab, with HSE06 for the band edges that are marked so", "program": "dft", "known_error": "In our tests on ten faces, ionisation energies were on average 0.4 eV off in HSE06 and 0.8 in r²SCAN, and up to 1.1 and 1.7 too low (MgO), and seven faces' affinities 0.3 and 0.4 eV off on average, and up to 0.9 and 1.2; the surface energy is untested."}, "notes": ["The band edges are the crystal's own, and leave out the face's states in the gap, which either side may hold.", "The cut breaks 2.7 Ga–Te (2.67 Å) bonds per nm², for the two new faces together.", "The slab's two sides differ, so its energy and stress are their means, and any pair of numbers is in the order of the terminations.", "The slab is bare and stoichiometric. A learned potential (PET-OMat) chose its cut and starting positions, from which r²SCAN+rVV10 relaxed it, with its middle held. A reconstruction may have been missed.", "The values leave out spin–orbit coupling.", "The remaining notes are on the crystal's structure and ground state.", "Without spin–orbit coupling, a narrow gap in r²SCAN+rVV10 of a compound of Sb, Te, Hg or Tl can be too wide as well as too narrow."], "caution": "Some of these results are doubtful; see the notes after them.", "structure": {"cell": {"a": 14.389, "c": 17.886}, "sites": [["Ga", "6c", 0, 0, 0.069], ["Ga", "18f", 0.0042, 0.4166, 0.7488], ["Ga", "18f", 0.0787, 0.1929, 0.2691], ["Te", "6c", 0, 0, 0.332], ["Te", "9d", 0.5872, 0, 0], ["Te", "9e", 0.1717, 0, 0.5], ["Te", "18f", 0.0316, 0.4665, 0.3954], ["Te", "18f", 0.0532, 0.8621, 0.1279]], "relaxed_in": "r²SCAN+rVV10", "starting_structure": "a measured one from the Crystallography Open Database", "slab": {"atoms": 102, "thickness_A": 21.6, "surface_cell": {"a": 10.23, "b": 14.53, "gamma": 89.2}}}, "values": {"mean_surface_energy_J_per_m2": 0.31, "ionisation_energy_eV": [5.08, 5.38], "electron_affinity_eV": [3.93, 4.23], "ionisation_energy_hse06_eV": [5.31, 5.63], "electron_affinity_hse06_eV": [3.73, 4.04], "empty_surface_states_below_conduction_bottom_eV": 0.2, "mean_tensile_surface_stress_averaged_over_directions_N_per_m": -0.1, "outer_atoms_move_out_from_slab_middle_A": [{"Te": -0.01}, {"Te": 0.1}]}, "ground_state": {"method": "r²SCAN+rVV10", "program": "dft", "energy_above_hull_meV_per_atom": 0, "magnetic_order": "none"}, "notes_on_the_results": {"notes": ["Relaxing forms new Ga–Te bonds of 2.79 Å in place of severed ones.", "It moves Ga atoms by up to 1.3 Å, so the values are of a face that has rearranged, and may no longer end as it was cut."]}, "run_times": {"this_property": ["The learned potential PET-OMat, first guess at the structure, which DFT may not use (34 atoms): 12 s on 4 vCPUs (AMD EPYC).", "The learned potential PET-OMat, screening and relaxations of candidate slabs, 4 runs: from 69 s (at most 128 atoms, 1 face) to 5.1 min (at most 128 atoms, 10 faces) on 16 vCPUs (AMD EPYC), summing to 12 min.", "r²SCAN+rVV10 single point, 27 runs: from 20 s (34 atoms, 16 k-points) to 12 min (102 atoms, 36 k-points, cell with vacuum) on 16 vCPUs (AMD EPYC), summing to 1.8 h.", "r²SCAN+rVV10 single point, 3 runs: from 44 s (34 atoms, 12 k-points) to 3.8 min (68 atoms, 6 k-points, cell with vacuum) on 4 vCPUs, summing to 6.4 min.", "r²SCAN+rVV10 relaxation in a fixed cell, 12 runs (cell with vacuum): from 2.2 min (68 atoms, 4 k-points, 8 steps) to 8.8 min (102 atoms, 6 k-points, 9 steps) on 16 vCPUs, summing to 60 min.", "r²SCAN+rVV10 single point with band energies, 4 runs: from 23 s (34 atoms, 3×3×3 k-mesh, bands at 1 k-point) to 14 min (102 atoms, 24 k-points, bands at 14 k-points, cell with vacuum) on 16 vCPUs (AMD EPYC), summing to 24 min.", "r²SCAN+rVV10 single point with band energies (34 atoms, 2×2×2 k-mesh, bands at 1 k-point): 21 s on 4 vCPUs (AMD EPYC).", "HSE06 single point with band energies (34 atoms, 2×2×2 k-mesh, bands at 2 k-points): 2.7 min on 32 vCPUs (AMD EPYC).", "HSE06 single point, 3 runs (68 atoms, cell with vacuum): from 80 min (2 k-points) to 4.5 h (4 k-points) on 32 vCPUs (Intel Xeon), summing to 8.7 h.", "Together these used 335 vCPU-hours.", "These runs were for 6 cuts of its faces together."]}}